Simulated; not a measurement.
{"formula": "TaPt4Be3", "space_group": "P4/mmm", "property": "electric field gradients and quadrupole couplings", "method": {"name": "r²SCAN", "program": "dft", "known_error": "These runs use's own PAW data, which differ from the ground state's."}, "notes": ["The gradients are for atoms at rest. Vzz is the tensor's principal value of largest size. A coupling is the size of eQVzz/h, for the isotope's tabulated quadrupole moment Q (Stone, IAEA, INDC(NDS)-0833, 2021). A site's number counts its element's sites in the structure's order.", "Spin–orbit coupling is left out, which can move the gradients at and beside Ta and Pt. In our tests it moved some heavy elements' by next to nothing, and Bi's in Bi₂Se₃ by over half."], "values": {"sites": {"Ta": {"Vzz_1e21_V_per_m2": 1.94, "asymmetry": 0.0, "isotope": "181Ta", "quadrupole_coupling_size_MHz": 149, "highest_NQR_line_MHz": 31.9}, "Pt1": {"Vzz_1e21_V_per_m2": -6.15, "asymmetry": 0.0, "Vzz_axis": "along c"}, "Pt2": {"Vzz_1e21_V_per_m2": -2.47, "asymmetry": 0.0, "Vzz_axis": "along c"}, "Be1": {"Vzz_1e21_V_per_m2": 0.02}, "Be2": {"Vzz_1e21_V_per_m2": 0.01}}}, "structure": {"cell": {"a": 2.805, "c": 12.7}, "sites": [["Ta", "1a", 0, 0, 0], ["Pt", "2h", 0.5, 0.5, 0.1618], ["Pt", "2h", 0.5, 0.5, 0.388], ["Be", "1b", 0, 0, 0.5], ["Be", "2g", 0, 0, 0.2732]], "relaxed_in": "r²SCAN", "starting_structure": "a guess, made by putting other elements into another crystal's structure, and relaxing or resizing it with learned potentials"}, "ground_state": {"method": "r²SCAN", "program": "dft", "energy_above_hull_meV_per_atom": 0, "magnetic_order": "none"}, "notes_on_the_results": {"notes": ["By Löwdin's projections in the DFT code, Pt1's d orbitals hold 8.85 electrons, and dxy + dx²−y² − (dxz + dyz)/2 − dz² is −0.01, with z along the axis of Vzz; Pt2's d orbitals hold 8.87 electrons, and dxy + dx²−y² − (dxz + dyz)/2 − dz² is −0.01, with z along the axis of Vzz. These counts move charge from anions to cations, so they compare only between sites with like neighbours, and to about 0.03 electron. A positive imbalance makes Vzz more positive, but uneven p orbitals, which aren't counted, often outweigh it.", "The gradient at Pt1 and Pt2 is what is left of large parts that cancel.", "At Ta, Be1 and Be2, a coarser mesh of k-points may change the gradient by up to a quarter, or by 0.04 × 10²¹ V/m² where it is small.", "We haven't compared a gradient at Pt1 and Pt2 with measurement, so the known error doesn't cover it.", "At Be1 the asymmetry comes out as 0.00, and 9Be's coupling and highest NQR line as 0.025 and 0.013 MHz. Only Vzz is given as a value, and it shows only that the gradient is near zero, since in a metal so small a one may be mostly the k-mesh's noise.", "At Be2 the asymmetry comes out as 0.00, and 9Be's coupling and highest NQR line as 0.013 and 0.006 MHz. Only Vzz is given as a value, and it shows only that the gradient is near zero, since in a metal so small a one may be mostly the k-mesh's noise."]}, "run_times": {"this_property": ["r²SCAN single point with electric field gradients (8 atoms, 4,096 k-points): 2.1 min on 4 vCPUs (Intel Xeon).", "r²SCAN single point with electric field gradients on a coarser k-mesh as a check (8 atoms, 1,944 k-points): 1.8 min on 4 vCPUs (Intel Xeon).", "r²SCAN single point (8 atoms, 900 k-points): 22 s on 4 vCPUs (Intel Xeon).", "Together these used 17 vCPU-minutes."]}}